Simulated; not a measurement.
{"formula": "CaEu3V4O12", "space_group": "Pm", "property": "orbital make-up of the electronic states", "method": {"name": "r²SCAN+U (U = 1 eV on V), with Löwdin's projections of the states", "program": "our DFT code", "known_error": "In our tests on eleven compounds of Cr to Ni, VASP's U, which acts on other orbitals than our DFT code's, gave the d states 1 to 9 points more of the valence edge, in one made the lowest empty state another band's, and moved the d states' centre up by up to 0.4 eV and the anion's p down by up to 0.6 in the five where those were compared, while another choice of orbitals often changes a share by 10 to 60% of itself."}, "notes": ["Our DFT code projects the states on free atoms' orbitals, made orthogonal by Löwdin's method, and our own script averages over energy, so counts and shares are approximate.", "A shell's centre is the mean energy of the middle 80% of its filled states, over all its element's atoms, and its marks are the means around their 10% and 90% points. Its count includes its share of the bonds, so a formally empty shell has one too.", "What a shell has below the lowest energy that is counted, as in the 2s bands of N, O and F, is left out, so its count can be short.", "Energies are from the Fermi level, and states are counted down to −12 eV. A shell may have gaps between its marks, so its centre is a mean and needn't be a level. Weight in a distant band can pull a mark far out, and the centre too.", "The U lowers the filled states of the shell that it acts on and raises the empty ones, so these figures depend on its size.", "Densities of states are of both spins, and are converged to about 5%, except beside narrow peaks and in dips. Those at the Fermi level are averaged over about 0.1 eV, so beside a steep edge they take in its tail.", "The rest of the states lies in shells that aren't named, such as most elements' outer s, or in no orbital, as between the atoms. Most metals' empty p shells aren't projected on, so their neighbours' counts and shares take in part of that weight.", "The empty d shell of Ca is projected on for the shares, and not for the counts.", "The d shells of Ca and Eu are wide enough to take in part of the neighbours' states, so their weight in the filled states and at the Fermi level can be too high.", "These states are calculated without spin–orbit coupling, which would split Eu 4f.", "The remaining notes are on the crystal's structure and ground state.", "r²SCAN can make the volume of a compound of divalent Eu 5% too small. It also binds trivalent Eu too weakly, by about 0.6 eV for each Eu atom beyond its usual error, in our test against measurement.", "r²SCAN+U can choose the wrong magnetic order, or give one to a crystal that really has none."], "caution": "The crystal's structure or ground state is in some doubt; see the notes after the results.", "values": {"filled_shells": {"Eu 5d": {"electrons_per_atom": 1.0, "centre_eV": -4.96, "lower_mark_eV": -6.5, "upper_mark_eV": -2.8}, "Eu 4f": {"electrons_per_atom": 6.6, "centre_eV": -0.75, "lower_mark_eV": -1.2, "upper_mark_eV": -0.3}, "V 3d": {"electrons_per_atom": 3.0, "centre_eV": -3.86, "lower_mark_eV": -6.4, "upper_mark_eV": -0.6}, "O 2p": {"electrons_per_atom": 4.9, "centre_eV": -4.53, "lower_mark_eV": -6.4, "upper_mark_eV": -2.8}}, "states_at_the_fermi_level_per_eV_per_atom": 0.64, "mean_states_per_eV_per_atom_in_ranges_from_the_fermi_level": {"−1.5 to 0 eV": 0.84, "−0.3 to 0 eV": 0.38, "0 to 0.3 eV": 0.31, "0 to 1.5 eV": 0.28}, "shares_at_the_fermi_level_percent": {"Eu 4f": 81, "V 3d": 10, "O 2p": 7, "Eu 5d": 1, "the rest": 1}, "states_at_the_fermi_level_per_eV_per_atom_of_its_element": {"Ca 3d": 0.011, "Eu 5d": 0.026, "Eu 4f": 3.46, "V 3d": 0.32, "O 2p": 0.075}}, "structure": {"cell": {"a": 5.399, "b": 7.746, "c": 5.396, "beta": 90.28}, "sites": [["Ca", "1a", -0.0045, 0, -0.0043], ["Eu", "1a", 0.4897, 0, 0.4897], ["Eu", "1b", 0.4973, 0.5, 0.4338], ["Eu", "1b", 0.9887, 0.5, 0.9349], ["V", "2c", 0.4921, 0.2474, 0.9626], ["V", "2c", 0.993, 0.2475, 0.4625], ["O", "1a", 0.5603, 0, 0.954], ["O", "1a", 0.929, 0, 0.4391], ["O", "1b", 0.0559, 0.5, 0.4782], ["O", "1b", 0.4313, 0.5, 0.9682], ["O", "2c", 0.1956, 0.2143, 0.7403], ["O", "2c", 0.283, 0.2213, 0.2449], ["O", "2c", 0.7009, 0.2797, 0.6787], ["O", "2c", 0.7853, 0.2838, 0.1864]], "relaxed_in": "r²SCAN+U (U = 1 eV on V)", "starting_structure": "a guess, made by putting other elements into another crystal's structure, and relaxing or resizing it with learned potentials"}, "ground_state": {"method": "r²SCAN+U", "program": "our DFT code", "energy_above_hull_meV_per_atom": 0, "magnetic_order": "ferrimagnetic", "kind_of_order_is_decided_in_this_method": false}, "notes_on_the_results": {"notes": ["Within 1.5 eV of the Fermi level the density of states, per eV and atom and averaged over about 0.1 eV, is highest (2.04) at −0.55 eV. It stays above half of that from −0.68 to −0.43 eV. Unaveraged, it is under 0.002, as in a gap or a very light band, from about −2.48 to −1.33 eV.", "The remaining notes are on the crystal's structure and ground state.", "Its Eu has a moment of about 6 μB, which marks it as trivalent, or nearly so. The real trivalent ion has no moment in its ground state, since its orbital moment, which is left out here, cancels its spin. r²SCAN+U also puts its one empty majority-spin 4f level at or just above the Fermi level, which closes any real gap or makes it far too narrow.", "The magnetic order is undecided, since the lowest states are too close to rank with confidence.", "The electrons with a U may settle in several states, and this is the lowest that a search found in this cell.", "r²SCAN puts europium's filled 4f states too high, which often closes a gap, and then makes its magnetic order unreliable. In that functional the crystal's electrons nearly fill whole bands, so the real one may well be a semiconductor."]}, "run_times": {"this_property": ["Our DFT code, r²SCAN+U single point with density of states (20 atoms, 245 k-points, 1,296-point k-mesh for the density of states, spin-polarised): 11 min on 32 vCPUs (Intel Xeon).", "Our DFT code, r²SCAN+U single point with density of states (20 atoms, 245 k-points, 1,296-point k-mesh for the density of states, spin-polarised): 20 min on 16 vCPUs (Intel Xeon).", "Together these used 11 vCPU-hours.", "Of these, the runs added for the analysis of the shells (methods run: r²SCAN+U) used 5.9 vCPU-hours.", "Of these, the runs added for the analysis of the Fermi level (methods run: r²SCAN+U) used 5.4 vCPU-hours.", "A calculation may also rest on runs that weren't added for it."]}}